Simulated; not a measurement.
{"formula": "K4NaU3O12", "space_group": "Im-3m", "property": "relaxed structure and formation energy", "method": {"name": "r²SCAN", "program": "dft", "known_error": "On compounds of Pa to Cm in our tests, with or without rVV10, it missed over 50 measured formation enthalpies by 0.07 to 0.08 eV per atom and 147 volumes by 2.2% on average. Its competing phases and elements may have used any of our builds. Put on one zero, their energies agreed within 0.13 meV per atom in nine of ten, but about one magnetic run in fifty ended in another state."}, "notes": ["A learned potential took the relaxation's first steps, and DFT finished it. No distortion of lower symmetry was looked for, except any that an order of spins or orbitals brings, so the crystal may be unstable against one.", "The values with spin–orbit coupling rest on a further run, with no atom moved and the spins started along c. All the others leave it out. With Pa to Cm we haven't tested the coupling's effect on the formation energy against measurement, and it can differ much between functionals and between programs.", "The hull is built from a list of measured and predicted phases of these elements, in the same method. Most of those were relaxed by a learned potential and then loosely by DFT, which in a few left the potential's cell as it was.", "In our tests the cohesive energies of Th to Cm missed by up to 1 eV per atom.", "The states at the Fermi level are averaged over about 0.1 eV.", "A label such as O1 counts that element's sites, in the structure's order.", "The formation energy is relative to bcc K, bcc Na, α-U and O₂ molecules.", "Our list of phases has no other structure of this formula, so none was compared.", "Uranium has no stable isotope, so this crystal is radioactive.", "Without a U, r²SCAN can turn an insulating oxide or halide with moments into a metal.", "r²SCAN can give a metal moments that are too large, or that the real one lacks, and can choose the wrong order."], "caution": "Some of these results are doubtful; see the notes after them.", "structure": {"cell": {"a": 8.639}, "sites": [["K", "8c", 0.25, 0.25, 0.25], ["Na", "2a", 0, 0, 0], ["U", "6b", 0, 0.5, 0.5], ["O", "12d", 0.25, 0, 0.5], ["O", "12e", 0.2801, 0, 0]], "relaxed_in": "r²SCAN", "before_relaxation": {"source": "a calculated one from the Alexandria database", "space_group": "Im-3m", "cell": {"a": 8.722}, "sites": [["K", "8c", 0.25, 0.25, 0.25], ["Na", "2a", 0, 0, 0], ["U", "6b", 0, 0.5, 0.5], ["O", "12d", 0.25, 0, 0.5], ["O", "12e", 0.28, 0, 0]]}}, "values": {"formation_energy_eV_per_atom": -2.813, "energy_above_hull_meV_per_atom": 24, "cohesive_energy_eV_per_atom": 5.56, "band_gap_eV": 0.0, "states_at_fermi_level_per_eV_per_atom": 0.52, "unenhanced_sommerfeld_coefficient_mJ_per_K2_per_mol_of_atoms": 1.22, "density_g_per_cm3": 5.59, "volume_Å3_per_atom": 16.12, "magnetic_order": "ferromagnetic", "kind_of_order_is_decided_in_this_method": false, "net_moment_μB_per_formula_unit": 1.0, "formation_energy_with_spin_orbit_eV_per_atom": -2.863, "band_gap_with_spin_orbit_eV": 0.0, "dimensions_of_bonding": 3, "is_polar": false, "nearest_neighbours_Å": {"U–O": 1.9, "Na–O": 2.42, "K–O": 3.05}, "neighbours": {"K": "12 O (6 at 3.05 and 6 at 3.07 Å) [KO₁₂ cuboctahedron]", "Na": "6 O at 2.42 Å [NaO₆ octahedron]", "U": "6 O (2 at 1.90 and 4 at 2.16 Å, the nearest two 180° apart) [UO₆ octahedron, uneven bonds]", "O1": "2 U at 2.16 Å (180° apart) and 4 K at 3.05 Å", "O2": "1 U at 1.90 Å, 1 Na at 2.42 Å and 4 K at 3.07 Å"}, "shortest_distances_of_other_pairs_Å": {"K–Na": 3.74, "K–U": 3.74}, "lowest_mixture_of_other_formulas": [{"formula": "K2UO4", "space_group": "I4/mmm", "share_of_atoms": 0.525, "formation_energy_eV_per_atom": -2.853, "structure_is_from": "the Materials Project"}, {"formula": "K2U2O7", "space_group": "P2_1", "share_of_atoms": 0.275, "formation_energy_eV_per_atom": -3.075, "structure_is_from": "the Materials Project"}, {"formula": "Na2UO4", "space_group": "Pbam", "share_of_atoms": 0.175, "formation_energy_eV_per_atom": -2.816, "structure_is_from": "the Materials Project"}, {"formula": "O2", "space_group": "C2/m", "share_of_atoms": 0.025, "formation_energy_eV_per_atom": -0.028, "structure_is_from": "the Materials Project"}], "energy_above_that_mixture_meV_per_atom": 24}, "notes_on_the_results": {"notes": ["Through its 6 O, Na shares corners with 6 U. Through its 6 O, U shares corners with 2 Na and 4 U (U–O–U 180°). That count leaves out K.", "The relaxed crystal is itself among the listed phases, one from Alexandria.", "The magnetic order is undecided, since the lowest states are too close to rank with confidence.", "Its Fermi level lies less than 0.1 eV below a gap of about 2.3 eV, with 1 hole between them for every 20 atoms. A functional without exact exchange, or a high symmetry, can spread out a carrier that the real crystal traps.", "Its states at the Fermi level have no value with spin–orbit coupling, since the ground state and the further runs with it and without it don't all have the same net moment, which may or may not be the coupling's doing.", "The moments vanish in a run with spin–orbit coupling, so the magnetic order that is given may exist only without it."]}, "run_times": {"relaxation_and_ground_state": ["The learned potential PET-OMat, first guess at the structure, which DFT may not use (20 atoms): 11 s on 4 vCPUs (Intel Xeon).", "r²SCAN single point, 8 runs (20 atoms): from 11 s (4×4×4 k-mesh, light settings) to 27 s (4×4×4 k-mesh, spin-polarised, light settings) on 4 vCPUs (Intel Xeon), summing to 2.4 min.", "r²SCAN single point, 3 runs (spin-polarised): from 13 s (40 atoms, 32 k-points, light settings) to 27 s (20 atoms, 4×4×4 k-mesh, light settings) on 16 vCPUs (Intel Xeon), summing to 59 s.", "r²SCAN relaxation (20 atoms, 5×5×5 k-mesh, spin-polarised, 4 steps): 36 s on 16 vCPUs (Intel Xeon).", "r²SCAN single point with band energies, 2 runs (20 atoms, 7×7×7 k-mesh, spin-polarised): 20 s (bands at 47 k-points) and 24 s (bands at 23 k-points) on 16 vCPUs (Intel Xeon).", "r²SCAN single point with density of states (20 atoms, 4×4×4 k-mesh, 8×8×8 k-mesh for the density of states, spin-polarised): 12 s on 16 vCPUs (Intel Xeon).", "r²SCAN+SOC single point with density of states (20 atoms, 4×4×4 k-mesh, 8×8×8 k-mesh for the density of states): 1.9 min on 16 vCPUs (AMD EPYC).", "Together these used 81 vCPU-minutes."]}}